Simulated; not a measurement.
{"formula": "Be2Ge2AsP3", "space_group": "C2", "property": "Raman spectrum", "method": {"name": "harmonic modes at Γ, from force constants, Born charges and Raman tensors by perturbation theory in r²SCAN, with Placzek's formula for a powder's areas at 532 nm and 300 K, off resonance", "program": "The DFT code, with our own scripts for the modes, their symmetries and their areas", "known_error": "In our tests on 40 insulators, half of 110 measured Raman lines were met within 1.4%, and nine in ten within 7%; the line of largest area was the one that is measured strongest in 8 of 10 crystals (whose spectra we took from memory), and no efficiency was set against a measured one."}, "notes": ["Strongest means of largest area. Widths aren't calculated, and a narrow line may stand taller.", "Only a few kinds of bond are examined in naming a mode's motion, so it may also stretch others."], "caution": "Some of these results are doubtful; see the notes after them.", "structure": {"cell": {"a": 11.739, "b": 5.235, "c": 5.241, "beta": 116.47}, "sites": [["Be", "4c", 0.1283, 0, 0.87], ["Ge", "4c", 0.1265, 0.513, 0.3815], ["As", "2a", 0, 0.2265, 0], ["P", "2b", 0, 0.7838, 0.5], ["P", "4c", 0.2499, 0.2571, 0.7739]], "relaxed_in": "r²SCAN", "starting_structure": "a calculated one from the Open Quantum Materials Database"}, "values": {"lines_allowed_by_symmetry": 21, "strongest_line_cm-1": 263, "strongest_line_percent_of_area": 19, "strongest_line_efficiency_1e-9_per_cm_per_sr": 2800, "total_efficiency_1e-9_per_cm_per_sr": 15000, "lines": [{"frequency_cm-1": 132, "symmetry": "B", "area_percent_of_strongest": 1, "kinetic_energy_and_motion": "Ge 57%, As 21%, P 19%"}, {"frequency_cm-1": 133, "symmetry": "A", "area_percent_of_strongest": 1, "kinetic_energy_and_motion": "Ge 59%, P 19%, As 19%"}, {"frequency_cm-1": 170, "symmetry": "B", "area_percent_of_strongest": 21, "kinetic_energy_and_motion": "As 59%, Ge 29%"}, {"frequency_cm-1": 179, "symmetry": "A", "area_percent_of_strongest": 10, "kinetic_energy_and_motion": "Ge 69%, P 17%"}, {"frequency_cm-1": 211, "symmetry": "B", "area_percent_of_strongest": 34, "kinetic_energy_and_motion": "P 60%, Be 17%, Ge 17%"}, {"frequency_cm-1": 225, "symmetry": "A", "area_percent_of_strongest": 29, "kinetic_energy_and_motion": "P 68%, Ge 16%"}, {"frequency_cm-1": 263, "symmetry": "A", "area_percent_of_strongest": 100, "kinetic_energy_and_motion": "As 43%, Ge 43%"}, {"frequency_cm-1": 268, "symmetry": "B", "area_percent_of_strongest": 16, "kinetic_energy_and_motion": "As 52%, Ge 33%"}, {"frequency_cm-1": 317, "symmetry": "B", "area_percent_of_strongest": 3, "kinetic_energy_and_motion": "P 75%"}, {"frequency_cm-1": 337, "symmetry": "A", "area_percent_of_strongest": 60, "kinetic_energy_and_motion": "P 76%, Ge 19%"}, {"frequency_cm-1": 339, "symmetry": "B", "area_percent_of_strongest": 2, "kinetic_energy_and_motion": "P 52%, Ge 38%"}, {"frequency_cm-1": 363, "symmetry": "A", "area_percent_of_strongest": 10, "kinetic_energy_and_motion": "P 68%, Ge 25%"}, {"frequency_cm-1": 373, "symmetry": "B", "area_percent_of_strongest": 16, "kinetic_energy_and_motion": "P 91%"}, {"frequency_cm-1": 374, "symmetry": "A", "area_percent_of_strongest": 16, "kinetic_energy_and_motion": "P 75%, Ge 24%"}, {"frequency_cm-1": 392, "symmetry": "B", "area_percent_of_strongest": 51, "kinetic_energy_and_motion": "P 79%, Ge 20%"}, {"frequency_cm-1": 513, "symmetry": "A", "area_percent_of_strongest": 32, "kinetic_energy_and_motion": "Be 92%; stretches Be–As and Be–P"}, {"frequency_cm-1": 515, "symmetry": "B", "area_percent_of_strongest": 12, "kinetic_energy_and_motion": "Be 89%; stretches Be–P"}, {"frequency_cm-1": 557, "symmetry": "B", "area_percent_of_strongest": 51, "kinetic_energy_and_motion": "Be 84%; stretches Be–P and Be–As"}, {"frequency_cm-1": 562, "symmetry": "A", "area_percent_of_strongest": 33, "kinetic_energy_and_motion": "Be 83%, P 16%; stretches Be–P"}, {"frequency_cm-1": 583, "symmetry": "A", "area_percent_of_strongest": 11, "kinetic_energy_and_motion": "Be 88%; stretches Be–P"}, {"frequency_cm-1": 594, "symmetry": "B", "area_percent_of_strongest": 12, "kinetic_energy_and_motion": "Be 77%, P 22%; stretches Be–P"}], "optical_modes_by_where_symmetry_allows_them": {"Raman and infrared": "10A + 11B"}, "mean_electronic_permittivity": 9.96}, "ground_state": {"method": "r²SCAN", "program": "dft", "energy_above_hull_meV_per_atom": 4, "magnetic_order": "none"}, "notes_on_the_results": {"notes": ["In the vibration at 263 cm⁻¹, with the largest move of an atom taken as 0.1 Å, the first-order changes of length include +0.02 to +0.04 Å for Be–P (2.17 to 2.18 Å long), +0.05 Å for Be–As (2.25 Å long) and −0.13 Å for Ge–As (2.41 Å long).", "For the three strongest lines, the sites with at least 15% of the kinetic energy are: As (43%) and Ge (43%) in the A line at 263 cm⁻¹; P1 (39%), P2 (37%) and Ge (19%) in the A line at 337 cm⁻¹; Be (84%) in the B line at 557 cm⁻¹. An element's sites are numbered in the structure's order.", "With a least direct gap of only 1.44 eV in r²SCAN, the Raman strengths are rough, and in our test a gap of 1.2 eV gave ZnO the wrong strongest line. They grow fast as a gap narrows, so any error in the gap shows in them, and a laser of 2.33 eV that is near the real gap, or above it, gives other strengths, by resonance.", "Polar modes are given at their transverse frequencies, with only the Raman area that is scattered within about 15 cm⁻¹ of those. Their longitudinal and oblique waves scatter at other frequencies, up to 607 cm⁻¹, and are left out of the lines, the total and the shares.", "A separate calculation of its harmonic spectrum, by frozen waves, found no imaginary mode at its own wavevectors.", "The remaining notes are on the crystal's structure and ground state.", "At its size, the gap in r²SCAN is typically 20 to 40% too narrow, by our tests, and can be under half the real one."]}, "run_times": {"this_property": ["r²SCAN DFPT Γ-point phonons, permittivity and Born charges with their ground state (8 atoms, 147 k-points, 9×9×9 k-mesh for the density and further k-points of its own for the field's response): 51 s on 16 vCPUs (AMD EPYC).", "r²SCAN DFPT Raman tensors and χ⁽²⁾ with their ground state (8 atoms, 5×5×5 k-mesh, 10×10×10 k-mesh for the density and further k-points of its own for the field's response): 5.2 min on 16 vCPUs (AMD EPYC).", "Together these used 97 vCPU-minutes."]}}